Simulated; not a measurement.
{"formula": "Ba9Al4", "space_group": "I4/m", "property": "electric field gradients and quadrupole couplings", "method": {"name": "r²SCAN", "program": "dft", "known_error": "These runs use the DFT code's usual PAW data, as the ground state did."}, "notes": ["The gradients are for atoms at rest. Vzz is the tensor's principal value of largest size. A coupling is the size of eQVzz/h, for the isotope's tabulated quadrupole moment Q (Stone, IAEA, INDC(NDS)-0833, 2021). A site's number counts its element's sites in the structure's order.", "The gradients are those of the magnetic state, whose order, uneven filling of the orbitals or slight distortion can give a site a gradient or an asymmetry that the structure's symmetry forbids. Where it makes a site's atoms differ, the largest is given. An NQR line leaves out the hyperfine field of that order, which would split it."], "caution": "Some of these results are doubtful; see the notes after them.", "values": {"sites": {"Ba1": {"Vzz_1e21_V_per_m2": 13.9, "asymmetry": 0.0, "isotope": "137Ba", "quadrupole_coupling_size_MHz": 79.6, "highest_NQR_line_MHz": 39.8}, "Ba2": {"Vzz_1e21_V_per_m2": 4.7, "asymmetry": 0.77, "isotope": "137Ba", "quadrupole_coupling_size_MHz": 26.8, "highest_NQR_line_MHz": 14.7}, "Ba3": {"Vzz_1e21_V_per_m2": 4.74, "asymmetry": 0.32, "isotope": "137Ba", "quadrupole_coupling_size_MHz": 27.1, "highest_NQR_line_MHz": 13.8}, "Al": {"Vzz_1e21_V_per_m2": -0.75, "asymmetry": 0.74, "Vzz_axis": "along c", "isotope": "27Al", "quadrupole_coupling_size_MHz": 2.65, "highest_NQR_line_MHz": 0.731}}}, "structure": {"cell": {"a": 13.881, "c": 5.917}, "sites": [["Ba", "2a", 0, 0, 0], ["Ba", "8h", 0.1163, 0.368, 0], ["Ba", "8h", 0.3116, 0.6098, 0], ["Al", "8h", 0.1008, 0.761, 0]], "relaxed_in": "r²SCAN", "starting_structure": "a guess, made by putting other elements into another crystal's structure, and relaxing or resizing it with learned potentials"}, "ground_state": {"method": "r²SCAN", "program": "dft", "energy_above_hull_meV_per_atom": null, "magnetic_order": "ferromagnetic", "kind_of_order_is_decided_in_this_method": false}, "notes_on_the_results": {"notes": ["At Ba1, Ba2 and Ba3, a coarser mesh of k-points may change the gradient by up to a quarter, or by 0.04 × 10²¹ V/m² where it is small.", "The remaining notes are on the crystal's structure and ground state.", "The magnetic order is undecided, since a rougher run with opposed spins, which are slight within the atomic spheres, ended near or below parallel spins and wasn't followed up. DFT often gives a metal weak moments that the real one lacks, so this one's may not be real.", "We don't give the energy above the hull, which is in doubt."]}, "run_times": {"this_property": ["r²SCAN single point with electric field gradients (13 atoms, 375 k-points, spin-polarised): 2.2 min on 16 vCPUs (Intel Xeon).", "r²SCAN single point with electric field gradients on a coarser k-mesh as a check (13 atoms, 160 k-points, spin-polarised): 2.5 min on 4 vCPUs (Intel Xeon).", "Together these used 46 vCPU-minutes."]}}